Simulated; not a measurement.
{"formula": "PbIBr", "space_group": "Pnma", "property": "point defect", "of": {"defect": "Br vacancy"}, "method": {"name": "r²SCAN+rVV10 supercell at one k-point, searched from several starting structures in PBEsol, corrected for its size, and set against HSE06's band edges", "program": "VASP 6.6.1, with our DFT code for the band edges and the permittivity, and pydefect 0.10.1 for the correction", "known_error": "Seven anion vacancies' levels were 0.6 eV from measured ones on average; formation energies were 0.5 eV off for Schottky and Frenkel pairs, nearly all in halides, and a like calculation of neutral oxygen vacancies was 0.8 eV off."}, "notes": ["Charges from +1 to −3 were calculated, in a supercell of 48 atoms whose images lie 12.4 Å apart. There, at one mean-value k-point, away from Γ, VASP relaxed 14 defect structures with PBEsol, and then, with r²SCAN+rVV10, the best at each charge that the defect held. A relaxation stops, often at its first step in the second functional, once it is predicted to gain under 4 meV more in the first or 8 meV in the second, and that gain is counted. One that runs out of steps may have up to 50 meV left. The size correction (after Kumagai and Oba) uses a static permittivity of 22 to 60 by axis.", "Only the nearest neighbours are listed, so longer bonds may be left out. In such a compound of Pb, HSE06's gap may be too wide as well as too narrow, and the levels' depths err with it. The edges' error also passes into the formation energies of charged states, and of those with a shallow or localised carrier.", "The remaining notes are on the crystal's structure and ground state.", "Without spin–orbit coupling, the gap in r²SCAN+rVV10 of a halide of Tl or Pb is typically about 10% too narrow.", "With spin–orbit coupling a gap in r²SCAN+rVV10 is usually too narrow, so it needn't be nearer the real one than the gap without."], "caution": "Some of these results are doubtful; see the notes after them.", "structure": {"cell": {"a": 8.664, "b": 4.443, "c": 10.485}, "sites": [["Pb", "4c", 0.1639, 0.25, 0.1546], ["I", "4c", 0.0004, 0.25, 0.6708], ["Br", "4c", 0.3428, 0.25, 0.4464]], "relaxed_in": "r²SCAN+rVV10", "starting_structure": "a calculated one from the Materials Project"}, "values": {"host_band_gap_eV": 3.26, "stable_charges": [1, -1], "further_charges_may_be_stable": true, "transition_levels": [{"charges": "+1/-1", "above_valence_band_eV": 2.35, "below_conduction_band_eV": 0.91}], "formation_energy_with_fermi_level_at_valence_band_top_eV": {"+1": -1.49, "-1": 3.2}, "formation_energy_with_fermi_level_in_mid_gap_eV": 0.14, "growth_for_these_energies": {"favours_the_defect": "most", "chemical_potentials_from_elements_at_0_K_eV": {"Br": -1.59}, "in_equilibrium_with": ["elemental Pb", "solid PbI₂ from the Materials Project"]}, "opposite_growth": {"chemical_potentials_from_elements_at_0_K_eV": {"Br": -1.54}, "in_equilibrium_with": ["I₂ gas at 1000 K and 1 bar", "solid PbBr₂ from the Materials Project"], "adds_to_formation_energy_eV": 0.05}}, "ground_state": {"method": "r²SCAN+rVV10", "program": "our DFT code", "energy_above_hull_meV_per_atom": 0, "magnetic_order": "none"}, "notes_on_the_results": {"notes": ["Aligned by the mean electrostatic potential, HSE06's valence-band top lies 0.30 eV below r²SCAN+rVV10's, and its conduction-band bottom 0.11 eV above r²SCAN+rVV10's, whose gap is 2.84 eV with the supercell's settings. These values leave out spin–orbit coupling, which narrows the ground state's gap by 0.75 eV. Unless it is said below, a deep level stays put while those edges move, so its depth changes by that edge's shift.", "The level (+1/−1) takes more than one electron at once (negative U), and there the charge 0 lies 0.14 eV higher with its electron self-trapped (and its self-interaction taken out).", "At a charge of +1, its 4 nearest Pb (at first 2.98 to 3.43 Å away) move by 0.1 to 0.5 Å outwards. At a charge of −1, its 4 nearest Pb (at first 2.98 to 3.43 Å away) move by up to 0.2 Å outwards and 0.9 Å inwards. At a charge of −3, one Pb atom nearby moves 1.8 Å towards the site, and then has 2 Br at 3.04 to 3.51 Å, 3 Pb at 3.16 to 3.30 Å and 2 I at 3.43 to 3.68 Å, while one other Pb atom moves 1.0 Å towards the site.", "The following capture's numbers are only for information, and aren't settled, since one of its two states is never stable. At a charge of 0 the defect can capture a hole from the valence-band top, which frees 2.49 eV. The atoms then move, by 19.0 amu^½ Å in mass-weighted distance, and give 1.28 eV to phonons, so the emission peaks at 1.20 eV. Of that relaxation, 0.22 eV is the correction for the cell's size, mostly for the ions' polarisation beyond it. The motion and its forces are only those within the cell. By the forces that set off that motion, the phonons' mean energy is 6 meV, and so the Huang–Rhys factor is 211. That makes the band 0.21 eV wide at half its height in the cold, and 0.61 eV at 300 K. The two states' parabolas cross 0.28 eV up, which is the classical barrier to capture without light. Any error in HSE06's gap passes into these energies. This capture is at the level (+1/0), 2.49 eV above the valence-band top and 0.77 eV below the conduction-band bottom. That isn't among the levels above, since the state at a charge of 0 misses being stable by 0.14 eV where it comes nearest. In that state the electron traps itself. 50% of its orbital is on one Pb, with 16% on another Pb nearby. The first Pb's 3 bonds to Br, of 3.05 to 3.19 Å, change by between −0.05 and +0.78 Å, and its 3 bonds to I, of 3.07 to 3.56 Å, change by between −0.08 and +1.12 Å. The Pb moves 1.20 Å relative to those neighbours.", "At a charge of −3 the defect has more electrons than its kind usually holds. The extra electrons may be trapped on the host's atoms beside it, and no run shows whether they would be lower if trapped far away.", "A charge more negative than −1 would be unusual for this defect, and isn't counted. Whether a charge more negative than −1 is stable isn't known, since that turns on an energy that this method can't give.", "These numbers aren't settled, and are only for information. With the Fermi level at the valence-band top, the formation energy came out at 6.14 eV at a charge of −2 and 8.87 eV at −3. Counted from the valence-band top, the runs put the level (−1/−3) at 2.83 eV.", "With the Fermi level at the valence-band top, the formation energy is 1.00 eV at a charge of 0. By these runs that charge is never stable.", "Br₂ and I₂ are taken as no richer than at 1000 K and 1 bar, and all else is at 0 K. With the Fermi level less than 1.49 eV above the valence-band top, or less than 0.06 eV below the conduction-band bottom, its energy is below zero, so it would form until it had pushed the Fermi level back."]}, "run_times": {"this_property": ["Our DFT code, r²SCAN single point, 2 runs (12 atoms): 7 s (45 k-points) and 16 s (108 k-points) on 4 vCPUs (AMD EPYC).", "Our DFT code, r²SCAN single point with band energies, 3 runs (12 atoms): from 15 s (45 k-points, bands at 64 k-points) to 43 s (72 k-points, bands at 4 k-points) on 4 vCPUs, summing to 81 s.", "Our DFT code, r²SCAN single point with band energies (12 atoms, 45 k-points, bands at 27 k-points): 3 s on one H100 GPU.", "Our DFT code, HSE06 single point with band energies (12 atoms, 45 k-points, bands at 7 k-points): 3.0 min on 16 vCPUs (Intel Xeon).", "Our DFT code, r²SCAN DFPT Γ-point phonons, permittivity and Born charges with their ground state (12 atoms, 45 k-points, 84-point k-mesh for the density and further k-points of its own for the field's response): 6 s on one H100 GPU.", "Our DFT code, r²SCAN DFPT Γ-point phonons with their ground state (12 atoms, 96 k-points): 46 s on 16 vCPUs (AMD EPYC).", "pydefect, finite-size charge corrections, 22 runs: 2 to 3 s each on 4 vCPUs, summing to 54 s.", "Its runs, timed or not, include those on the perfect crystal, and any on an element, but not those behind its hull of competing phases."]}}